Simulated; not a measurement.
{"formula": "Ta1.5V0.5GaC", "space_group": "P6_3/mmc", "property": "random alloy", "of": {"alloy": "(Ta1-xVx)2GaC", "x": 0.25}, "method": {"name": "r²SCAN on a special quasirandom cell of 56 atoms, at 0 K and without the entropy of mixing", "program": "The DFT code, and icet 4.0 for the arrangement", "known_error": "We have no test on such alloys, and in our tests on eight alloys of two metals, the mixing energy missed the measured or fitted one by 17 meV per atom on average, and by 48 in Cu–Au."}, "notes": ["Neither end member was found to have moments, and the cell was calculated without spin.", "The distances are means over each shared site's 3 nearest atoms.", "The formation energy is relative to bcc Ta, bcc V, α-Ga and graphite."], "structure": {"cell": {"a": 3.07, "c": 13.366}, "sites": [[{"Ta": 0.75, "V": 0.25}, "4f", "1/3", "2/3", 0.5894], ["Ga", "2c", "1/3", "2/3", 0.25], ["C", "2a", 0, 0, 0]], "relaxed_in": "r²SCAN", "starting_structure": "one between the relaxed Ta2GaC and V2GaC, both begun in the structure of Ta2GaC, which is a calculated one from the Materials Project"}, "values": {"mixing_energy_meV_per_atom": 13.6, "interaction_parameter_eV_per_shared_site": 0.145, "formation_energy_eV_per_atom": -0.566, "density_g_per_cm3": 11.53, "volume_Å3_per_atom": 13.63, "volume_above_vegards_law_percent": 0.7, "mean_nearest_neighbour_distances_Å": {"Ta–C": 2.16, "V–C": 2.06}}, "ground_state": {"method": "r²SCAN", "program": "dft", "energy_above_hull_meV_per_atom": 16}, "notes_on_the_results": {"notes": ["The mixing energy takes the end members on the cell's own k-points, and would be 13.0 meV per atom with them on their usual meshes. In our tests on small cells of metals, the k-points left errors of up to 4 meV per atom in the mixing energy.", "The structure is the supercell's average, in Ta2GaC's symmetry, and the atoms lie up to 0.16 Å from its sites. A learned potential took the relaxation's first steps, and DFT finished it.", "Another structure of this formula, one from OQMD in space group P3m1, is level with the crystal, and has nearly the same volume."]}, "run_times": {"this_property": ["r²SCAN single point, 6 runs (8 atoms): from 5 s (363 k-points, light settings) to 36 s (840 k-points) on 4 vCPUs, summing to 86 s.", "r²SCAN relaxation (8 atoms, 432 k-points, 6 steps): 11 s on 4 vCPUs (Intel Xeon).", "r²SCAN single point with band energies (8 atoms, 507 k-points, bands at 164 k-points): 15 s on 4 vCPUs (Intel Xeon 6975P-C).", "r²SCAN single point with density of states (8 atoms, 300 k-points, 2,400-point k-mesh for the density of states): 9 s on 4 vCPUs (Intel Xeon 6975P-C).", "r²SCAN+SOC single point with density of states (8 atoms, 300 k-points, 2,400-point k-mesh for the density of states): 32 s on 4 vCPUs (AMD EPYC).", "The learned potential PET-OMat, first guess at the structure, which DFT may not use (8 atoms): 10 s on 4 vCPUs (AMD EPYC).", "r²SCAN single point, 10 runs (8 atoms): from 10 s (128 k-points, spin-polarised) to 48 s (840 k-points) on 4 vCPUs (Intel Xeon), summing to 3.1 min.", "r²SCAN single point, 3 runs: from 11 s (16 atoms, 216 k-points, spin-polarised, light settings) to 4.5 min (56 atoms, 120 k-points) on 16 vCPUs (Intel Xeon), summing to 5.0 min.", "r²SCAN relaxation (8 atoms, 507 k-points, 6 steps): 17 s on 4 vCPUs (Intel Xeon).", "r²SCAN relaxation, 2 runs (4 steps): 10 s (8 atoms, 1,156 k-points) and 4.8 min (56 atoms, 75 k-points) on 16 vCPUs (Intel Xeon).", "r²SCAN single point with band energies (8 atoms, 588 k-points, bands at 216 k-points): 18 s on 4 vCPUs (Intel Xeon).", "The learned potential PET-MAD, relaxations of the shaken end members, with the choice of their supercell (56 atoms): 23 s on 4 vCPUs (Intel Xeon).", "icet and the learned potential PET-MAD, search for a special quasirandom structure, and its relaxation to start DFT from (56 atoms): 33 s on 4 vCPUs (AMD EPYC).", "Together these used 3.1 vCPU-hours.", "Of these, the runs added for a random alloy's supercell (methods run: r²SCAN, a learned potential) used 3.1 vCPU-hours.", "A calculation may also rest on runs that weren't added for it.", "Its runs, timed or not, include those on its pure end members."]}}